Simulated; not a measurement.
{"formula": "C8H16Cl3N4S2Sb", "space_group": "P-1", "property": "Mössbauer parameters", "of": {"nucleus": "121Sb"}, "method": {"name": "r²SCAN+rVV10", "program": "dft", "known_error": "In our tests its isomer shifts missed 16 measured ones by 0.5 mm/s on average, and its quadrupole couplings missed 83 measured ones of various elements, three of them Sb's, by 10% in the median."}, "notes": ["The parameters are for atoms at rest. Velocities are for the γ ray of 37.13 keV. The coupling is eQVzz, for the ground level's tabulated quadrupole moment Q of −543 mb (Stone, IAEA, INDC(NDS)-0833, 2021).", "The isomer shift is against InSb, from the density at the nucleus by a straight line that is fitted to the measured shifts of 16 sites. In our tests that line put InSb itself at +0.47 mm/s, and not at zero. How well it ranks similar crystals hasn't been tested.", "Spin–orbit coupling is left out, which can move the gradients at and beside Sb. In our tests it moved some heavy elements' by next to nothing, and Bi's in Bi₂Se₃ by over half.", "The remaining notes are on the crystal's structure and ground state.", "In a crystal of molecules, the gap in r²SCAN+rVV10 was typically 35 to 45% narrower than by G₀W₀ in our tests."], "structure": {"cell": {"a": 7.4, "b": 10.224, "c": 11.839, "alpha": 72.31, "beta": 84.71, "gamma": 73.73}, "sites": [["N", "2i", 0.04, 0.1881, 0.4709], ["N", "2i", 0.2359, 0.2815, 0.964], ["N", "2i", 0.3457, 0.1915, 0.4885], ["N", "2i", 0.4435, 0.2325, 0.8159], ["H", "2i", 0.0569, 0.5919, 0.6077], ["H", "2i", 0.0665, 0.8571, 0.4929], ["H", "2i", 0.0952, 0.703, 0.6886], ["H", "2i", 0.1411, 0.5001, 0.8786], ["H", "2i", 0.1328, 0.2514, 0.0209], ["H", "2i", 0.1667, 0.4187, 0.2277], ["H", "2i", 0.2375, 0.2294, 0.2613], ["H", "2i", 0.234, 0.4545, 0.0214], ["H", "2i", 0.3015, 0.411, 0.4092], ["H", "2i", 0.3783, 0.6385, 0.2546], ["H", "2i", 0.3822, 0.4422, 0.7058], ["H", "2i", 0.451, 0.5446, 0.8553], ["H", "2i", 0.4657, 0.1491, 0.5379], ["H", "2i", 0.4764, 0.2987, 0.3421], ["H", "2i", 0.4446, 0.6278, 0.0507], ["H", "2i", 0.4872, 0.8387, 0.2285], ["Sb", "2i", 0.0149, 0.0602, 0.8029], ["C", "2i", 0.0051, 0.3111, 0.3659], ["C", "2i", 0.1892, 0.3187, 0.2989], ["C", "2i", 0.2024, 0.1359, 0.526], ["C", "2i", 0.2534, 0.426, 0.9386], ["C", "2i", 0.3249, 0.1947, 0.9017], ["C", "2i", 0.3366, 0.3127, 0.383], ["C", "2i", 0.4453, 0.4338, 0.8836], ["C", "2i", 0.4773, 0.3733, 0.7788], ["S", "2i", 0.2386, 0.9829, 0.6482], ["S", "2i", 0.2922, 0.0241, 0.9373], ["Cl", "2i", 0.0075, 0.3208, 0.7041], ["Cl", "2i", 0.135, 0.778, 0.8939], ["Cl", "2i", 0.2814, 0.9181, 0.3543]], "relaxed_in": "r²SCAN+rVV10", "starting_structure": "a measured one from the Crystallography Open Database"}, "values": {"sites": {"Sb": {"isomer_shift_mm_per_s": -7.03, "quadrupole_coupling_mm_per_s": 8.66, "Vzz_1e21_V_per_m2": -19.8, "asymmetry": 0.58, "Vzz_axis": "at 29° to its shortest bond (to S)"}}}, "ground_state": {"method": "r²SCAN+rVV10", "program": "dft", "energy_above_hull_meV_per_atom": 176, "magnetic_order": "none"}, "notes_on_the_results": {"notes": ["By Löwdin's projections, Sb's valence shell holds 1.89 s and 2.18 p electrons, of which the p orbital along the axis of Vzz holds 0.84 electrons, and the two across it 0.67 each on average. These counts move charge from anions to cations, so they compare only between sites with like neighbours, and to about 0.03 electron. In our tests an imbalance of under 0.2 electron followed the gradient poorly. In a few test crystals an s electron was worth about −19 mm/s of shift, and a p electron +1."]}, "run_times": {"this_property": ["r²SCAN+rVV10 single point with electric field gradients (68 atoms, 60 k-points): 25 s on 16 vCPUs (AMD EPYC).", "r²SCAN+rVV10 single point (68 atoms, 60 k-points): 35 s on 16 vCPUs (AMD EPYC).", "Together these used 16 vCPU-minutes."]}}